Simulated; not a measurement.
{"formula": "NaAuS3", "space_group": "C2/c", "property": "spin–orbit splittings at the band edges", "method": {"name": "r²SCAN with spin–orbit coupling", "program": "dft", "known_error": "In our tests on 11 semiconductors with no atom heavier than tellurium, r²SCAN's split-off energies were typically 5% under the measured ones (in Carrier and Wei, arXiv:cond-mat/0403409), while its gaps are usually too narrow, and its spin splittings have had only one test against measurement (Sakano et al., arXiv:1205.3005)."}, "notes": ["The bands, and so the gap, were made self-consistent with spin–orbit coupling, with no atom moved.", "The crystal has an inversion, which with time reversal keeps every level twofold, so no band's spins are split.", "Coordinates of k are in the reciprocal axes of the conventional cell.", "The remaining notes are on the crystal's structure and ground state.", "The gap in r²SCAN is typically 20 to 30% too narrow, by our tests."], "structure": {"cell": {"a": 6.567, "b": 10.694, "c": 6.92, "beta": 95.12}, "sites": [["Na", "4e", 0, 0.14, 0.25], ["Au", "4e", 0, 0.4229, 0.25], ["S", "4e", 0, 0.8035, 0.25], ["S", "8f", 0.2098, 0.08, 0.9108]], "relaxed_in": "r²SCAN", "starting_structure": "a calculated one from the Open Quantum Materials Database"}, "values": {"r²SCAN_gap_without_the_coupling_eV": 1.67, "r²SCAN_gap_with_the_coupling_eV": 1.66, "valence_top_at": "Γ", "conduction_bottom_at": "near k = (0.5, 0, −0.21)", "valence_spin_splitting_meV": 0, "valence_spin_splitting_coefficient_α_eV_Å": 0, "conduction_spin_splitting_meV": 0, "conduction_spin_splitting_coefficient_α_eV_Å": 0}, "ground_state": {"method": "r²SCAN", "program": "dft", "energy_above_hull_meV_per_atom": 80, "magnetic_order": "none"}, "notes_on_the_results": {"notes": ["Without the coupling, neither edge is a threefold level that lies clear of the other bands, so no split-off energy is given."]}, "run_times": {"this_property": ["r²SCAN+SOC single point with band energies (10 atoms, 45 k-points, with a search for the band edges over many further k-points): 16 s on 16 vCPUs (Intel Xeon)."]}}